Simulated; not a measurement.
{"formula": "Hg3ZnS4", "space_group": "P-43m", "property": "doping limits", "method": {"name": "r²SCAN+rVV10 supercells of the charged native defects, at one k-point, corrected for their size, and set against HSE06's band edges", "program": "VASP 6.6.1, with our DFT code for the band edges and the permittivity, and pydefect 0.10.1 for the correction", "known_error": "Where two crystals' limits differed by 0.75 eV or more, the one with the lower value had reached the higher measured carrier density in 26 of 26 p-type pairs, mostly against three oxides, and 36 of 47 n-type ones, and in wide gaps the limits can be too hopeful by 0.7 eV or more."}, "notes": ["A limit is the Fermi level at which the first of these native defects costs nothing, and says nothing of whether a dopant dissolves or is shallow."], "caution": "The crystal's structure or ground state is in some doubt; see the notes after the results.", "structure": {"cell": {"a": 5.757}, "sites": [["Hg", "3c", 0, 0.5, 0.5], ["Zn", "1a", 0, 0, 0], ["S", "4e", 0.2343, 0.2343, 0.2343]], "relaxed_in": "r²SCAN+rVV10", "starting_structure": "a calculated one from the Alexandria database"}, "values": {"host_band_gap_eV": 1.04, "p_type_limit_above_valence_band_eV": null, "n_type_limit_below_conduction_band_eV": -0.59, "growth_for_these_limits": "the best for each doping"}, "ground_state": {"method": "r²SCAN+rVV10", "program": "our DFT code", "energy_above_hull_meV_per_atom": 42, "magnetic_order": "none"}, "notes_on_the_results": {"notes": ["The limits are from vacancies of Hg, Zn and S; interstitial Hg, Zn and S; the antisites S on Hg, S on Zn, Hg on S and Zn on S. Net charges are in brackets, with any spin. With its electrons paired, each is taken at its usual charges, or, if it has none, at growing charges of both signs, up to one that is too great for it, and beyond 4 only as far as its ions' full charges lead. Unpaired electrons are tried where one of those states has a level for them. A listed state needn't be the defect's stable one anywhere in the gap, and at a high charge may include carriers that the host traps beside it. The supercell has 48 atoms, and its images lie 10.0 Å apart. There, at one mean-value k-point, away from Γ, VASP relaxed 48 defect structures with PBEsol, and then, with r²SCAN+rVV10, each defect's best at each charge that it held. A relaxation stops, often at its first step in the second functional, once it is predicted to gain under 4 meV more in the first or 8 meV in the second, and that gain is counted. One that runs out of steps may have up to 50 meV left. The size correction (after Kumagai and Oba) uses a static permittivity of 18.5, from our DFT code's perturbation theory with r²SCAN. That functional gives this crystal a direct gap of only 0.44 eV, so the permittivity is a rough one, from a coarse k-mesh that avoids the points of high symmetry.", "Aligned by the mean electrostatic potential, HSE06's valence-band top lies 0.35 eV below r²SCAN+rVV10's, and its conduction-band bottom 0.30 eV above r²SCAN+rVV10's, whose gap is 0.40 eV with the supercell's settings. These values leave out spin–orbit coupling, which narrows the ground state's gap by 0.04 eV. The chemical potentials are bounded by the crystal's competing phases, calculated in our DFT code with r²SCAN+rVV10 at 0 K. Any lower form of its own formula is ignored. These energies put the crystal 42 meV per atom above its competing phases of other formulas, so it is taken as level with them, which narrows the chemical potentials' range or fixes them.", "p-type limit: not settled, since the whole cell rearranged around Hg on S (4+), which might pin first. The structures that did settle put it at −0.01 eV or more, counted from the valence-band top into the gap. Only with the Fermi level at that value would interstitial Zn (2+) cost nothing. This is with chemical potentials, counted from the elements at 0 K, of −0.48 eV for Hg, −1.95 eV for Zn and 0.00 eV for S, in equilibrium with elemental S, solid HgS from the Materials Project and solid ZnS from the Materials Project.", "In that growth, with the Fermi level at the valence-band top, the formation energies, in the order in which the donors would pin it, are 0.02 eV for interstitial Zn (2+), 0.18 eV for the S vacancy (2+), 0.26 eV for Hg on S (2+), 0.91 eV for Zn on S (4+), 0.97 eV for S on Zn (4+), 0.52 eV for interstitial Hg (2+), 0.83 eV for S on Zn (3+, spin 1/2), 1.48 eV for S on Hg (4+), 0.86 eV for S on Hg (2+), 0.92 eV for S on Zn (2+), 1.43 eV for S on Hg (3+, spin 1/2), 1.61 eV for Zn on S (2+), 2.91 eV for Zn on S (3+, spin 1/2), 1.01 eV for S on Hg (+, spin 1/2), 1.12 eV for S on Zn (+, spin 1/2), 1.56 eV for the S vacancy (+, spin 1/2), 2.11 eV for interstitial Hg (+, spin 1/2), 2.38 eV for interstitial Zn (+, spin 1/2) and 2.93 eV for Zn on S (+, spin 1/2). Where a defect costs more at a greater charge, by these energies it never takes that charge with the Fermi level in the gap. Interstitial Zn (2+) has 4 S at 2.38 Å.", "n-type limit: −0.59 eV, counted from the conduction-band bottom into the gap, and so inside the band. Only with the Fermi level there would the Zn vacancy (2−) cost nothing. This is with chemical potentials, counted from the elements at 0 K, of 0.00 eV for Hg, −1.46 eV for Zn and −0.48 eV for S, in equilibrium with elemental Hg, solid HgS from the Materials Project and solid ZnS from the Materials Project.", "In that growth, with the Fermi level at the conduction-band bottom, the formation energies, in the order in which the acceptors would pin it, are 1.18 eV for the Zn vacancy (2−), 1.21 eV for the Hg vacancy (2−), 1.99 eV for the S vacancy (2−), 3.22 eV for Hg on S (2−), 1.72 eV for the S vacancy (−, spin 1/2), 6.99 eV for Hg on S (4−), 7.09 eV for Zn on S (4−), 3.69 eV for interstitial S (2−), 5.90 eV for Zn on S (3−, spin 1/2), 4.48 eV for Zn on S (2−), 2.32 eV for the Hg vacancy (−, spin 1/2), 2.60 eV for Hg on S (−, spin 1/2), 3.51 eV for interstitial S (−, spin 1/2) and 3.85 eV for Zn on S (−, spin 1/2). Where a defect costs more at a greater charge, by these energies it never takes that charge with the Fermi level in the gap. Around the Zn vacancy (2−), its 4 nearest S (at first 2.34 Å away) move about 0.15 Å inwards.", "The Zn vacancy (−) is left out, since it doesn't hold that charge here, and takes electrons from the valence band or from distant atoms. Hg on S (3−) is left out, since it doesn't hold that charge here, and gives electrons to the conduction band or to distant atoms. Whether a defect holds a charge was tested only in PBEsol or r²SCAN, so a state that is left out might be held with the Fermi level between r²SCAN's band edge and HSE06's. The n-type limit lies beyond r²SCAN's own band edge, so such a state could pin the Fermi level sooner. A hole or an electron in a wide orbital that is made of a band's own states is taken to move with that band's edge from r²SCAN to HSE06. The formation energies above include that change, which is 0.30 eV for interstitial Zn (+, spin 1/2), 0.35 eV for S on Hg (3+, spin 1/2), 0.30 eV for Zn on S (3+, spin 1/2), 0.35 eV for the Hg vacancy (−, spin 1/2) and 0.60 eV for Hg on S (4−).", "The remaining notes are on the crystal's structure and ground state.", "In r²SCAN+rVV10, a gap as narrow as this crystal's is often half the real one, or less."]}, "run_times": {"this_property": ["Our DFT code, r²SCAN single point, 2 runs (8 atoms): 4 s (54 k-points) and 6 s (256 k-points) on 4 vCPUs (AMD EPYC).", "Our DFT code, r²SCAN single point with band energies, 3 runs (8 atoms): from 5 s (128 k-points, bands at 2 k-points) to 12 s (128 k-points, bands at 48 k-points) on 4 vCPUs (AMD EPYC), summing to 25 s.", "Our DFT code, HSE06 single point with band energies (8 atoms, 5×5×5 k-mesh, bands at 2 k-points): 45 s on 16 vCPUs (AMD EPYC).", "Our DFT code, r²SCAN DFPT permittivity and Born charges with their ground state (8 atoms, 54 k-points): 1.7 min on 4 vCPUs (AMD EPYC).", "Our DFT code, r²SCAN DFPT Γ-point phonons with their ground state (8 atoms, 54 k-points): 9.4 min on 4 vCPUs (AMD EPYC).", "pydefect, finite-size charge corrections, 81 runs: 2 to 3 s each on 4 vCPUs, summing to 3.2 min.", "Its runs, timed or not, include those on the perfect crystal, and any on an element, but not those behind its hull of competing phases."]}}